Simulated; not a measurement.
{"formula": "Mg6CuAg", "space_group": "I4/mmm", "property": "Bader charges", "method": {"name": "r²SCAN, with Bader's analysis of the density", "program": "our DFT code", "known_error": "In our tests on over 100 crystals, our DFT code's and VASP's mean charges of an element differed by 0.01 e in the median, and by about 0.3 e at most, in perchlorates, where our DFT code's match a calculation with all the electrons."}, "notes": ["Sites are numbered by element in the order of the structure's list, and are given only where an element's atoms differ by 0.05 e or more.", "A Bader charge is not an oxidation state: in a salt it's usually smaller, and in an alloy it also counts how the atoms share the space.", "Our own script averages the atoms' charges, and gives any maximum of the density on a bond between two like atoms of a non-metal or metalloid to those atoms.", "Electrons between the atoms, as in an electride, count as an atom's unless the density has a maximum there."], "structure": {"cell": {"a": 4.647, "c": 14.428}, "sites": [["Mg", "4e", 0, 0, 0.2493], ["Mg", "8g", 0, 0.5, 0.1064], ["Cu", "2a", 0, 0, 0], ["Ag", "2b", 0, 0, 0.5]], "relaxed_in": "r²SCAN", "starting_structure": "a calculated one from the Alexandria database"}, "values": {"mean_charges_e": {"Mg": 0.77, "Cu": -2.06, "Ag": -2.55}, "charges_of_unlike_sites_e": {"Mg1": -0.39, "Mg2": 1.35}, "mean_basin_volumes_Å3": {"Mg": 14.4, "Cu": 31.7, "Ag": 37.9}}, "ground_state": {"method": "r²SCAN", "program": "our DFT code", "energy_above_hull_meV_per_atom": 48, "magnetic_order": "none"}, "run_times": {"this_property": ["Our DFT code, r²SCAN single point with Bader charges (8 atoms, 576 k-points): 15 s on 4 vCPUs (AMD EPYC)."]}}